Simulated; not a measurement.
{"formula": "FeCr2S4", "space_group": "Fd-3m", "property": "relaxed structure and ground state", "method": {"name": "MS2", "program": "VASP 6.6.1", "in_general": "The crystal is relaxed with density functional theory in VASP, a plane-wave PAW code, using MS2, a meta-GGA functional, with spin. DFT starts from a learned potential's guess (PET-MAD or PET-OMat) where that lies near the starting structure, and from the starting structure too where the guess goes far. A few collinear magnetic orders are tried wherever a moment survives, and the relaxation keeps the starting symmetry unless such an order lowers it. All this is at 0 K, for perfectly ordered crystals, without zero-point energy, spin–orbit coupling, a Hubbard U or long-range dispersion forces. VASP gives the energies, forces and stresses, and our own optimiser moves the atoms and the cell, with the stress corrected for the finite cutoff. In our tests, runs on one structure settled in states up to 0.17 eV per atom apart, and volumes were up to 8% too small."}, "caution": "Some of these results are doubtful; see the notes after them.", "structure": {"origin_choice": 2, "cell": {"a": 9.98}, "sites": [["Fe", "8a", 0.125, 0.125, 0.125], ["Cr", "16d", 0.5, 0.5, 0.5], ["S", "32e", 0.259, 0.259, 0.259]], "relaxed_in": "MS2", "starting_structure": "a measured one from the Crystallography Open Database", "before_relaxation": {"space_group": "Fd-3m", "origin_choice": 2, "cell": {"a": 9.998}, "sites": [["Fe", "8a", 0.125, 0.125, 0.125], ["Cr", "16d", 0.5, 0.5, 0.5], ["S", "32e", 0.258, 0.258, 0.258]]}}, "values": {"volume_Å3_per_atom": 17.75, "density_g_per_cm3": 3.85, "formation_energy_eV_per_atom": -0.849, "band_gap_eV": 0.59, "least_direct_gap_eV": 0.62, "magnetic_order": "antiferromagnetic", "net_spin_moment_μB_per_formula_unit": 0.0, "largest_atomic_spin_moment_μB": 3.18}, "measured": ["Measured at an unlisted temperature: a = 9.998 Å (Riedel et al., Journal of Solid State Chemistry, 1981; COD 9012149). The relaxed volume is 0.5% smaller. In the measured cell, the relaxed fractional coordinates put every atom within 0.02 Å of its measured place."], "notes_on_the_results": {"notes": ["Relaxed FeCr₂S₄: space group Fd-3m, 14 atoms in the primitive cell, 17.75 Å³ per atom, 3.85 g/cm³", "Neighbours: Fe has 4 S at 2.32 Å [FeS₄ tetrahedron]. Cr has 6 S at 2.41 Å [CrS₆ octahedron, angles 86 to 94°]. S has 1 Fe at 2.32 Å and 3 Cr at 2.41 Å. The shortest Cr–Cr distance is 3.53 Å.", "Formation energy: −0.849 eV per atom, from ferromagnetic bcc Fe (space group Im-3m), antiferromagnetic bcc Cr (space group Im-3m) and orthorhombic S₈ (space group Fddd).", "Magnetism: antiferromagnetic, with no net moment. Spins are opposed in half of the Cr–Cr pairs at 3.53 Å and in 7/12 of the Cr–Fe pairs at 4.14 Å. The spins form (110) layers 1.8 Å apart, two up and two down. The moments within atomic spheres, whose radii are about 0.4 of each atom's shortest bond and so grow with it, are Fe ±3.18, Cr ±2.60, S 0.00 μB.", "This is the lowest state found from 19 collinear starts. On the structure to which parallel spins first relaxed, rougher runs with fewer k-points give the states these energies in meV per Fe or Cr atom, by the share of pairs that are opposed: this order (half of Cr–Cr at 3.54 Å, 7/12 of Cr–Fe at 4.15 Å and half of Fe–Fe at 4.34 Å), −234; 2/3 of Cr–Cr at 3.54 Å, half of Cr–Fe at 4.15 Å and half of Fe–Fe at 4.34 Å, −225; 2/3 of Cr–Cr at 3.54 Å, half of Cr–Fe at 4.15 Å and all of Fe–Fe at 4.34 Å, −219; Cr opposed to Fe (none of Cr–Cr at 3.54 Å, all of Cr–Fe at 4.15 Å and none of Fe–Fe at 4.34 Å), −195; parallel, 0. With each relaxed and with the full k-points, this state lies 47 meV per Fe or Cr atom below parallel spins. The list leaves out further states, from −170 up. In the list, the states at −195 and 0 are metals.", "Parallel spins gain 161 meV per Fe or Cr atom on leaving the crystal's symmetry, under which the electrons share a degenerate level's orbitals equally. That comes from filling some of those orbitals rather than others, together with the distortion, and mostly from the filling if the atoms hardly move. The comparison of the orders allows for it.", "This order strains the crystal by up to 0.5% and shifts atoms by up to 0.04 Å, which is averaged out in the structure above.", "The list is from before parallel spins gained 161 meV per Fe or Cr atom, so its differences hold much of that gain, and aren't couplings of the spins.", "Band gap (MS2): 0.59 eV, indirect. The least direct gap is 0.62 eV. That is in the zone of the magnetic cell, which is twice as large as the crystal's primitive cell and folds its bands."]}, "run_times": {"this_calculation": ["VASP, MS2 single point, 11 runs (14 atoms, light settings): from 5.3 min (3×3×3 k-mesh, spin-polarised) to 44 min (5×5×5 k-mesh) on 4 vCPUs, summing to 3.0 h.", "VASP, MS2 single point, 18 runs (spin-polarised): from 6.8 min (14 atoms, 5×5×5 k-mesh, light settings) to 55 min (28 atoms, 64 k-points, light settings) on 16 vCPUs, summing to 5.8 h.", "The learned potential PET-OMat, finite-difference Hessian to precondition DFT's relaxation, 9 runs: from 8 s (14 atoms) to 12 s (28 atoms) on 4 vCPUs (AMD EPYC), summing to 99 s.", "VASP, MS2 relaxation, 6 runs (14 atoms, spin-polarised): from 24 min (5×5×5 k-mesh, 4 steps) to 41 min (75 k-points, 7 steps) on 16 vCPUs, summing to 3.2 h.", "VASP, MS2 relaxation, 3 runs (28 atoms, 36 k-points, spin-polarised): from 54 min (4 steps) to 3.1 h (10 steps) on 32 vCPUs (AMD EPYC), summing to 5.0 h.", "VASP, MS2 single point with band energies (28 atoms, 36 k-points, bands at 82 k-points, spin-polarised): 1.7 h on 16 vCPUs (AMD EPYC).", "Together these used 343 vCPU-hours."]}}